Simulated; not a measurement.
{"film": "amorphous In–Ga–Zn oxide (In:Ga:Zn = 10:1:1)", "defect": "one added H", "method": "Plane-wave PAW DFT in VASP 6.6.1, with the potentials In_d, Ga_d_GW, Zn, O and H, at 450 eV, in a periodic amorphous cell of about 72 metal atoms, made self-consistent at the one k-point (¼, ¼, ¼). Each run begins with a rough one in PBEsol, which in a charged cell gives a BRMIX warning, as it starts from neutral atoms. Every run is a single point at a structure that r²SCAN relaxed in our DFT code, in a cell that a learned potential had quenched. A defect's structure is a minimum from a search about one site. It needn't be the lowest there, nor its charge the stable one. The cell has one defect for about 100 O, and a uniform background cancels any charge. Its O are matched to the perfect film's by the least movement, which also names any vacant site, and a distance from the defect is from the nearest of that site and its H. r²SCAN and LAK are meta-GGAs, and HSE06 is a screened hybrid. A quadrupole coupling, as NMR sees it, is C_Q = eQV_zz/h, where V_zz is the largest principal value in size of the electric field gradient at the nucleus, with the atoms at rest and no spin. η is that tensor's asymmetry, from 0 to 1, and near 1 the sign of C_Q means little. Q is 2.85783 for ²H, −25.58 for ¹⁷O, 772 for ¹¹⁵In, 107 for ⁷¹Ga and 122 for ⁶⁷Zn, in mb (Pyykkö, Mol. Phys. 116, 1328, 2018), the last good to 8%. The cores are frozen, so their polarisation is left out. The atoms described are any H, any hydroxyl's O, the nearest metal to any H on metal and, where electrons are trapped, the nearby metal or pair of metals whose spheres gain most s electrons in r²SCAN. Beside an H, those must also match the metals that hold the electrons in our DFT code. If that leaves no O or no metal, the most changed one is added, which is that within 4 Å whose 1s level the defect moves most, up or down. In, Ga and Zn count as bonded to O within 2.65, 2.35 and 2.5 Å, and to H within 2.45, 2.2 and 2.25, and H to O within 1.3.", "film's_making": "The film is modelled by 7 cubic, periodic and stoichiometric cells of 177 atoms, with no surface and no hydrogen of their own. A learned potential cooled each from a melt, at 30 K/ps from 1,900 to 700 K, at no pressure. Most compositions were cooled more slowly, but those like this one then tend to crystallise. 1 more of this film's cells was dropped for beginning to crystallise. r²SCAN relaxed the cells to zero pressure, though a cube keeps a shear stress of about 1 GPa, and aged them: it put a vacancy (neutral, and +2) or a proton at each O, or a hydride beside each metal atom, relaxed, undid that and relaxed again, and kept any form that was over 0.04 eV lower with no O–O or metal–metal bond. A wider search can still find lower ones. A sputtered or ALD film isn't made so, and its structure may differ.", "known_errors": "Against PySCF's r²SCAN with all electrons in 11 small molecules, the gradients at In, Ga and Zn were on average 10 to 12% too small with the usual potentials, and 2 to 4% with semicore ones, which free the next s and p shells. With either they were about 4% too small at O, and 3% too large at H. In four cells of amorphous InGaZnO₄, semicore potentials raised In's by 10%, Ga's by 9% and Zn's by 4%. No value here is corrected for that. In five defects' cells with the usual potentials, a cutoff of 600 eV or four k-points moved an element's in r²SCAN by under 1% on average. No larger cell was tried, and no second code has repeated a film.", "lab_check": "Against seven measured couplings of Zn, Ga and O in crystalline oxides and hydroxides, r²SCAN's median miss was 20%, which misses our bar of 15%, LAK's 20% and HSE06's 18%. r²SCAN's were 20 to 26% too small at three Ga, 43% at the one Zn, and up to 17% too large at three O. With semicore potentials, which we tried afterwards, its median miss was 18%. We found none at In or H, or in a film.", "series": "Quadrupole couplings: added H atoms in amorphous In–Ga–Zn oxide (In:Ga:Zn = 10:1:1)", "cell": {"name": "cell 7, site 116", "atoms_with_no_defect": "In60 Ga6 Zn6 O105", "side_Å": 13.43, "film's_density_g/cm³": 6.57}, "charge": "−1", "hydrogen_is": "H on metal", "atoms_within_4_Å_of_the_defect_or_described_below,_by_their_numbers_in_this_cell,_xyz_in_Å": "H 177: 0.00 0.00 0.00; In 51: -1.28 -0.78 -0.93; O 106: 0.82 1.53 2.04; Zn 68: 0.99 -2.55 0.28; O 130: 1.49 -1.40 1.96; O 75: -0.97 -2.65 0.42; In 5: 2.75 -0.13 0.78; O 84: 2.25 -1.59 -0.80; O 116: -1.79 1.14 -1.97; O 87: -0.38 -1.10 -2.81; O 140: -2.82 -0.74 0.89; O 81: -0.19 3.05 -0.35; O 78: 2.92 1.07 -0.98; In 22: 1.44 2.52 -1.54; Ga 65: -1.87 -1.96 1.92; O 88: -1.06 -0.90 3.18; In 26: -0.77 2.79 1.95; Ga 62: -2.04 2.67 -0.98; In 12: 0.81 0.03 3.47; O 74: -2.62 2.35 0.75; In 16: -0.64 0.72 -3.80; O 77: 1.34 1.52 -3.39; O 157: -3.26 -1.28 -1.86", "about_this_form": ["This form is a minimum in r²SCAN, but not in HSE06. Relaxing it in HSE06 in our DFT code led to another structure, with a move of 0.6 Å. All values here, HSE06's included, are at r²SCAN's structure.", "This form came from a search for H on metal, which usually isn't the lowest at this charge: in r²SCAN a hydroxyl beside a metal–metal bond is often lower."], "nuclei": [{"nucleus": "²H of atom 177", "is": "an H on metal", "neighbours_(and_how_many_O_each_metal_has)": "In at 1.76 Å (5 O); nearest O at 2.68 and 2.83 Å", "C_Q_MHz": {"r²SCAN": 0.054, "LAK": 0.056, "HSE06": 0.054}, "η": {"r²SCAN": 0.06, "LAK": 0.06, "HSE06": 0.06}}, {"nucleus": "¹⁷O of atom 75", "is": "the most changed O within 4 Å", "neighbours_(and_how_many_O_each_metal_has)": "Ga at 1.88 Å (4 O), Zn at 1.97 Å (4 O), In at 2.22 Å (5 O), In at 2.33 Å (5 O)", "from_the_defect_Å": 2.85, "in_the_perfect_film": "Ga at 1.91 Å (4 O), Zn at 2.00 Å (4 O), In at 2.16 Å (5 O), In at 2.32 Å (5 O)", "moved_from_there_Å": 0.14, "in_the_perfect_film_in_r²SCAN": {"C_Q_MHz": -2.46, "η": 0.62}, "C_Q_MHz": {"r²SCAN": -2.67, "LAK": -2.56, "HSE06": -2.74}, "η": {"r²SCAN": 0.28, "LAK": 0.23, "HSE06": 0.32}}, {"nucleus": "¹¹⁵In of atom 51", "is": "the nearest metal to an H on metal", "neighbours": "O at 2.11, 2.24, 2.24, 2.33 and 2.38 Å; H at 1.76 Å; nearest metal Zn at 3.13 Å", "from_the_defect_Å": 1.76, "in_the_perfect_film": "O at 2.05, 2.14, 2.16, 2.18 and 2.26 Å; nearest metal Zn at 3.03 Å", "moved_from_there_Å": 0.35, "in_the_perfect_film_in_r²SCAN": {"C_Q_MHz": 285, "η": 0.55}, "C_Q_MHz": {"r²SCAN": -326, "LAK": -323, "HSE06": -342}, "η": {"r²SCAN": 0.59, "LAK": 0.59, "HSE06": 0.59}}], "other_atoms_within_4_Å": {"columns": "the atom (and its neighbours), its distance from the defect in Å, C_Q in MHz in the perfect film in r²SCAN, the same here in r²SCAN, LAK and HSE06, and η here in r²SCAN", "rows": ["O 106 (In2Ga) 2.68 2.92 3.65 3.45 3.77 0.65", "Zn 68 (4 O) 2.75 26.2 30.1 30.7 30.2 0.68", "O 130 (In3Zn) 2.83 3.22 3.26 3.15 3.34 0.47", "In 5 (5 O) 2.86 -184 -188 -186 -200 0.82", "O 84 (In3Zn) 2.87 2.03 1.73 1.62 1.81 0.77", "O 116 (In3Ga) 2.89 -2.30 -2.41 -2.27 -2.54 0.60", "O 87 (In3) 3.04 -5.06 4.89 4.47 5.22 0.64", "O 140 (In2GaZn) 3.04 -1.18 1.46 1.27 1.61 0.11", "O 81 (In3Ga) 3.07 -2.74 -2.64 -2.48 -2.79 0.15", "O 78 (In4) 3.26 2.20 2.30 2.21 2.36 0.73", "In 22 (5 O) 3.28 162 175 172 185 0.34", "Ga 65 (4 O) 3.32 17.9 12.9 12.9 13.4 0.19", "O 88 (In2Ga) 3.47 -5.11 -4.94 -4.68 -5.14 0.69", "In 26 (6 O) 3.49 -375 -395 -393 -416 0.37", "Ga 62 (5 O) 3.50 19.2 22.5 22.9 23.2 0.49", "In 12 (6 O) 3.56 -234 -232 -231 -244 0.49", "O 74 (In3Ga) 3.59 -2.24 -2.31 -2.19 -2.43 0.33", "In 16 (6 O) 3.92 -166 -195 -193 -208 0.35", "O 77 (In4) 3.95 -1.01 -1.29 -1.17 -1.38 0.76", "O 157 (In3Zn) 3.96 1.27 1.15 1.10 1.25 0.91"]}, "run_times": ["r²SCAN ground state, with core levels and field gradients, in VASP, 2 runs (177 to 178 atoms): 497 to 959 s each on 16 vCPUs (AMD EPYC).", "LAK ground state, with core levels and field gradients, in VASP (178 atoms): 1,207 s on 16 vCPUs (AMD EPYC).", "HSE06 ground state, with core levels and field gradients, in VASP (178 atoms): 3,511 s on 16 vCPUs (AMD EPYC)."]}